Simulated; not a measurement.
{"title": "CF₄ breaking the Si–O back bond of (*O)₃SiF, on amorphous SiO₂ with 4.1 OH per nm², at site 1", "sort": "cleavage of a back bond", "process": "chemical etching, by neutral molecules or atoms in a vacuum, with no ions, light or solvent", "equation": "(*O)₃SiF + CF₄(g) → (*O)₂SiF₂ + *OCF₃", "notation": "A star marks an atom that is bound to the rest of the solid, a dot a dangling bond, and (g) one molecule or atom in the gas.", "surface": "amorphous SiO₂ with 4.1 OH per nm². On the reacting Si atom, F took the place of OH. The values are those of this slab's site 1 alone, and a glass's other sites can differ widely, even with the same formula.", "molecules": ["CF₄, carbon tetrafluoride"], "series": [{"series": "A molecule breaks one of a surface atom's bonds (the proton's relay: none; the surface: amorphous SiO₂ with 4.1 OH per nm²; the site: 1; the bond: to *O (a back bond); the atom's end groups: F; the atom's bonds to the solid: 3)", "what_changes": "the etchant", "here": "CF₄"}, {"series": "A molecule breaks one of a surface atom's bonds (the etchant: CF₄; the proton's relay: none; the atom's end groups: F; the atom's bonds to the solid: 3; the kind of bond: one to the solid)", "what_changes": "the surface and its site", "here": "amorphous SiO₂ with 4.1 OH per nm²; site 1; (*O)₃SiF; bond to *O (a back bond)"}, {"series": "A molecule breaks one of a surface atom's bonds (the etchant: CF₄; the proton's relay: none; the surface: amorphous SiO₂ with 4.1 OH per nm²; the site: 1; the atom's end groups at first: F; the kind of bond: one to the solid; the earlier steps' gas: HF)", "what_changes": "the number of earlier steps on that atom", "here": "0, (*O)₃SiF, bond to *O (a back bond)"}], "method": {"slab": "The slab was cut from a glass that the learned potential PET-MAD-S 1.6 quenched from the melt, and that r²SCAN+rVV10 relaxed to zero stress. Its lower part is held, and the cut bonds there are capped with H or OH. That potential chose which silanols to condense, and annealed the top, and r²SCAN+rVV10 then chose among several forms. For this record DFT relaxed all but the 34 held atoms of the slab's 100 (Si₂₉H₁₁O₅₉F), in a periodic cell of 12.05 by 12.04 Å at 91° (1.45 nm²) that is 27.5 Å high. The cell's sides and the held atoms' places were set beforehand, with our DFT code, another plane-wave PAW code.", "dft": "Plane-wave PAW DFT in VASP 6.6.1, with a cutoff of 500 eV, the Γ point alone, Gaussian smearing of 0.01 eV and a dipole correction. Each gas is one molecule in a box, at the same cutoff. The PAW datasets are VASP's C_GW_new, F_GW_new, H_GW, O_GW_new and Si, whose projectors are applied in real space on slabs. Structures were converged on r²SCAN+rVV10's own forces, to 0.03 eV/Å unless a doubt says otherwise, by our optimiser, in which a learned potential only chooses the next point. Each energy is then a single point from a fresh start, with its total moment held at a whole number. Where a closed shell on a slab had orbitals that polarise easily, or a narrow gap, a start with opposed moments was tried too, and a triplet if that won, if the gap was narrow or, in r²SCAN+rVV10, if one atom had filled and empty levels close together. A molecule with a small gap was tried at other total moments. Other methods began from r²SCAN+rVV10's moments, and on a slab kept an open shell's total. The lowest state is given, and that search can miss a lower one. The values in HSE06-D3(BJ), rev-vdW-DF2 and RPBE are such single points on r²SCAN+rVV10's structures, and not those methods' own minima or saddles. RPBE has no dispersion term, so can put a state that dispersion binds, as it does a large adsorbed molecule, far too high. Short launches in RPBE start each run, seed its spins, and print the charges of r²SCAN+rVV10's orbitals, which they then hold still. Their energies and forces, of which VASP can warn, aren't used. HSE06's exact exchange is on VASP's coarser grid (PRECFOCK = Fast), which by an estimate puts about 1% of such cases off by 0.02 to 0.05 eV, or over 10% of a small value.", "search": "Paths were searched with the potential PET-MAD (PET-MAD-S 1.6, learned from r²SCAN without spin), with D3(BJ) added. From 3 choices of reacting atoms it relaxed 221 poses with the bonds half made, tried to climb from 28 of them to saddles, and drove the bonds from 16 other starts, and found 18 paths, repeats included. 5 of the lowest paths were then tried in DFT. The record gives one that runs downhill from the gas if there is one, and otherwise the lowest, preferring those without side reactions. Each saddle has a negative curvature in DFT, and was followed down on both sides. A lower path, or another reaction altogether, may exist. Any barrier between the gas and the path's start wasn't searched for in DFT. Beside those counts, a second search from 37 new starts, with another learned potential, offered DFT no further path. The lowest product was also sought by a second search, from new starts.", "clusters": "A value “on a cluster” is the slab's in HSE06-D3(BJ), plus the named method's less HSE06-D3(BJ)'s on CH5F5O3Si2, which is cut from each structure around the reacting atoms, with H on its 5 cut bonds. A gas is its own cluster. Those runs are PySCF's, all-electron and scalar-relativistic (X2C), with density fitting and no counterpoise correction. The functionals are in x2c-TZVPPall with added diffuse functions, and the VV10 and rVV10 terms are evaluated on densities that were converged without them. CCSD(T) is on restricted Hartree–Fock orbitals in x2c-TZVPPall, with a frozen core, and without the empty natural orbitals that MP2 and HSE06 hardly fill. MP2 adds those orbitals and the step to x2c-QZVPPall with diffuse functions, without extrapolating. Whatever the cluster leaves out, such as most of a molecule's binding by dispersion, stays the hybrid's. As a test of the cut, the change from r²SCAN+rVV10 to HSE06-D3(BJ) in the barrier differs by 0.00 eV between cluster and slab, or 0% of that value. In six steps of deposition, ωB97M-V's values on a cluster lay a mean 0.07 eV (6%) from its values on the whole slab in our DFT code, mostly binding more, and 0.19 eV (25%) for one adsorption.", "zero_point_terms": "They are harmonic, from the vibrations of 11 atoms at and around the reacting bonds, with all the others held. DFT's are from central differences of 0.03 Å, which soften the turning of an X–H, so that a free H₂'s or HF's reads up to about 200i cm⁻¹. "}, "known_errors": ["Where 17 saddles from the same search were set against experiments, mostly for small molecules on silicon and metals, r²SCAN+rVV10's energy from the gas was off by 0.38 eV on average (70% of their mean size), and too low in 16. Against seven measured activation energies of eliminations from silanes, halodisilanes and germanes in the gas, r²SCAN+rVV10 with zero-point terms was off by 0.18 eV on average (8%), and missed our mark on the changes between like reactions (0.28 eV off, or about 100% of their mean size). On those molecules ωB97M-V (7%) and CCSD(T) (5%) met our marks. The highest step of one atom's removal didn't predict the measured activation energies of eight whole etches of Si and SiO₂, and missed our mark. Three of those, all by halogens or their atoms, had a stage for which no path to a stable product was found, and the other five were off by 0.8 eV on average (about 80%). These checks, and any counts of repeated searches, are from calculations in our DFT code, another code. The quickest 26 of 28 steps that were searched afresh in both codes had the same sort of outcome, though in one a search found only a part of the path. Their r²SCAN+rVV10 barriers and other energies differed by a mean 0.018 eV (under 2%), and by at most 0.05 eV but for two reaction energies (0.13 and 0.28 eV), whose searches probably found different products. The other 2 weren't compared.", "In a random 44 steps with a whole barrier, a harder search from another seed moved that by a mean 0.04 eV (3%), and lowered no highest saddle by over 0.05 eV, but in two it found only a barrier 0.3 or 0.5 eV (5 or 48%) higher. Of eight with a partial or stray path, it lowered one by 1.05 eV (75% of those barriers' mean). Of 11 with no barrier, it gave a saddle in one. ", "Energies are electronic ones, extrapolated to no smearing, with no zero-point, thermal or entropy terms and no spin–orbit coupling. They hold for this slab and coverage, and the slab's size wasn't varied for this case."], "doubts": ["This is one patch of 1.5 nm² of one glass, whose sites differ from each other and from other patches'. It has strained small rings, and hollows about 5 Å deep."], "reacting_bonds": {"mechanism_searched": "The reacting Si atom gains F, and the O atom from which it parts gains CF₃.", "site_and_mechanism": "directly", "bonds_to_form": ["Si74–F102", "O63–C101"], "bonds_to_break": ["F102–C101", "Si74–O63"]}, "outcome": "One saddle was found on the path.", "values": [{"quantity": "barrier", "definition": "The energy of the saddle less that of the path's start.", "eV": {"r²SCAN+rVV10": 3.0, "CCSD(T) on a cluster": 3.32, "HSE06-D3(BJ)": 3.29, "rev-vdW-DF2": 2.88, "RPBE": 3.27, "ωB97M-V on a cluster": 3.19}, "agreement": "The slab's 3 methods with dispersion span 0.41 eV, or 14% of r²SCAN+rVV10's value.", "zero_point_term_to_add_eV": {"r²SCAN+rVV10": -0.01}}, {"quantity": "saddle's energy from the gas", "definition": "The energy of the saddle less that of the reactants apart. It's negative where the saddle lies below the gas's level.", "eV": {"r²SCAN+rVV10": 2.64, "CCSD(T) on a cluster": 3.06, "HSE06-D3(BJ)": 3.04, "rev-vdW-DF2": 2.6, "RPBE": 3.53, "ωB97M-V on a cluster": 2.92}, "agreement": "The slab's 3 methods with dispersion agree on the sign, and span 0.44 eV, or 17% of r²SCAN+rVV10's value. RPBE, without dispersion, has the same sign as r²SCAN+rVV10.", "zero_point_term_to_add_eV": {"r²SCAN+rVV10": 0.0}}, {"quantity": "reverse barrier", "definition": "The energy of the saddle less that of the path's end.", "eV": {"r²SCAN+rVV10": 4.13, "CCSD(T) on a cluster": 4.45, "HSE06-D3(BJ)": 4.39, "rev-vdW-DF2": 4.0, "RPBE": 4.42, "ωB97M-V on a cluster": 4.3}, "agreement": "The slab's 3 methods with dispersion span 0.39 eV, or 9% of r²SCAN+rVV10's value.", "zero_point_term_to_add_eV": {"r²SCAN+rVV10": -0.01}}, {"quantity": "largest rise", "definition": "Each method's own largest rise from one state to a later one, between the reactants and the products, among the states that it calculated. In r²SCAN+rVV10 it's from the path's start to the saddle.", "eV": {"r²SCAN+rVV10": 3.0, "CCSD(T) on a cluster": 3.32, "HSE06-D3(BJ)": 3.29, "rev-vdW-DF2": 2.88, "RPBE": 3.53, "ωB97M-V on a cluster": 3.19}, "agreement": "The slab's 3 methods with dispersion span 0.41 eV, or 14% of r²SCAN+rVV10's value.", "zero_point_term_to_add_eV": {"r²SCAN+rVV10": -0.01}}, {"quantity": "adsorption energy", "definition": "The energy of the path's start less that of the reactants apart. It's negative where the gas binds, before it reacts. Only places near the reacting sites were searched.", "eV": {"r²SCAN+rVV10": -0.36, "CCSD(T) on a cluster": -0.26, "HSE06-D3(BJ)": -0.25, "rev-vdW-DF2": -0.28, "RPBE": 0.25, "ωB97M-V on a cluster": -0.27}, "agreement": "The slab's 3 methods with dispersion agree on the sign, and span 0.11 eV, or 31% of r²SCAN+rVV10's value. RPBE, without dispersion, has the opposite sign to r²SCAN+rVV10.", "zero_point_term_to_add_eV": {"r²SCAN+rVV10": 0.01}}, {"quantity": "reaction energy", "definition": "The energy of the path's end less that of the reactants apart. It's negative where the step releases energy. The product is the minimum in which this path ends, and may not be the lowest.", "eV": {"r²SCAN+rVV10": -1.5, "CCSD(T) on a cluster": -1.39, "HSE06-D3(BJ)": -1.35, "rev-vdW-DF2": -1.4, "RPBE": -0.89, "ωB97M-V on a cluster": -1.38}, "agreement": "The slab's 3 methods with dispersion agree on the sign, and span 0.15 eV, or 10% of r²SCAN+rVV10's value. RPBE, without dispersion, has the same sign as r²SCAN+rVV10.", "zero_point_term_to_add_eV": {"r²SCAN+rVV10": 0.01}}], "rate_constants": {"about": "log₁₀ of rates in s⁻¹ over one saddle at one site, by harmonic transition-state theory. Each takes its method's energies, and r²SCAN+rVV10's quantum vibrations of the atoms that the zero-point terms cover, with those under 50 cm⁻¹ raised to that. The spread is that of the methods with dispersion. It isn't the whole error, since tunnelling, other paths, anharmonic motion and the other atoms' entropy are left out. None is given where a barrier is too low for the theory, or from a molecule that the method binds by under 3kT. They haven't been checked against measurements, and aren't rates of growth or etching.", "tables": [{"of": "From the gas over the saddle. It's for a free site and an ideal gas at 1 Torr, and holds while adsorbed molecules mostly desorb again. None is given where they would mostly fill the site.", "rates": [{"celsius": 25, "log10_per_second": {"r²SCAN+rVV10": -43.3, "CCSD(T) on a cluster": -50.4, "HSE06-D3(BJ)": -50.2, "rev-vdW-DF2": -42.7, "RPBE": -58.4, "ωB97M-V on a cluster": -48.1}, "spread_in_decades": 7.7}, {"celsius": 250, "log10_per_second": {"r²SCAN+rVV10": -23.7, "CCSD(T) on a cluster": -27.8, "HSE06-D3(BJ)": -27.7, "rev-vdW-DF2": -23.4, "RPBE": -32.3, "ωB97M-V on a cluster": -26.5}, "spread_in_decades": 4.4}, {"celsius": 600, "log10_per_second": {"r²SCAN+rVV10": -13.1, "CCSD(T) on a cluster": -15.6, "HSE06-D3(BJ)": -15.5, "rev-vdW-DF2": -12.9, "RPBE": -18.3, "ωB97M-V on a cluster": -14.8}, "spread_in_decades": 2.7}]}, {"of": "From the path's start over the saddle. The molecule can desorb instead, so this doesn't rank gases by how readily they react.", "rates": [{"celsius": 25, "log10_per_second": {"r²SCAN+rVV10": -38.8, "CCSD(T) on a cluster": -44.1, "HSE06-D3(BJ)": -43.7, "rev-vdW-DF2": -36.7, "RPBE": null, "ωB97M-V on a cluster": -41.9}, "spread_in_decades": 7.4}, {"celsius": 250, "log10_per_second": {"r²SCAN+rVV10": -17.0, "CCSD(T) on a cluster": -20.1, "HSE06-D3(BJ)": -19.8, "rev-vdW-DF2": -15.9, "RPBE": null, "ωB97M-V on a cluster": -18.8}, "spread_in_decades": 4.2}, {"celsius": 600, "log10_per_second": {"r²SCAN+rVV10": -5.4, "CCSD(T) on a cluster": -7.3, "HSE06-D3(BJ)": -7.1, "rev-vdW-DF2": -4.7, "RPBE": null, "ωB97M-V on a cluster": -6.5}, "spread_in_decades": 2.6}]}, {"of": "Backwards from the path's end over the saddle.", "rates": [{"celsius": 25, "log10_per_second": {"r²SCAN+rVV10": -57.5, "CCSD(T) on a cluster": -62.9, "HSE06-D3(BJ)": -61.9, "rev-vdW-DF2": -55.3, "RPBE": -62.4, "ωB97M-V on a cluster": -60.3}, "spread_in_decades": 7.6}, {"celsius": 250, "log10_per_second": {"r²SCAN+rVV10": -27.5, "CCSD(T) on a cluster": -30.6, "HSE06-D3(BJ)": -30.0, "rev-vdW-DF2": -26.2, "RPBE": -30.3, "ωB97M-V on a cluster": -29.1}, "spread_in_decades": 4.4}, {"celsius": 600, "log10_per_second": {"r²SCAN+rVV10": -11.6, "CCSD(T) on a cluster": -13.4, "HSE06-D3(BJ)": -13.0, "rev-vdW-DF2": -10.8, "RPBE": -13.2, "ωB97M-V on a cluster": -12.5}, "spread_in_decades": 2.6}]}]}, "notes": ["A separate search over sites and conformers found no product of this equation alone that lies more than 0.05 eV below this path's."], "states": {"about": "All of these are r²SCAN+rVV10's, unless a key names another method. An atom's number is its place in the cell, and a bonded neighbour is any atom within about 1.3 times the sum of the covalent radii, which at a saddle can be a mere contact. Energies count from the surface before the step, with any arriving gas far away. An imaginary wavenumber is from DFT's curvature along a direction that the optimiser's model gave, so its size is roughly a lower limit. Stiff vibrations are the harmonic ones above 1300 cm⁻¹, of the atoms around the reacting bonds alone. A slab's gap and edges are those of the whole thin slab at its k-points, surface states and underside included, so they aren't the material's own. Where a molecule has no bound empty level, its LUMO is a state of its box. The dipole is the whole cell's, and is positive where its positive end is on top. Bader's charges are from VASP's smooth valence density, in basins that critic2 found, and in tests lay up to 0.23 e from those of our DFT code (about 6% of Si's, and 10% of H's). ", "in_order": [{"state": "the surface before the step", "is": "a minimum", "lengths_Å": {"Si74–O63": 1.63}, "bonded_neighbours_Å": {"O63": "Si74 1.63, Si48 1.63", "Si74": "F100 1.58, O77 1.60, O78 1.61, O63 1.63"}, "bader_charges_e": {"O63": -1.61, "Si74": 3.25}, "gap_eV": {"r²SCAN+rVV10": 6.22, "HSE06-D3(BJ)": 7.36}, "band_edges_from_the_vacuum_eV": {"r²SCAN+rVV10": {"highest_filled": -8.3, "lowest_empty": -2.08}, "HSE06-D3(BJ)": {"highest_filled": -9.27, "lowest_empty": -1.91}}, "dipole_e_Å": -0.65, "angles_deg": {"Si74–O63–Si48": 125}}, {"state": "the arriving gas", "is": "a molecule of CF₄", "lengths_Å": {"F102–C101": 1.32}, "bonded_neighbours_Å": {"F102": "C101 1.32"}, "bader_charges_e": {"C101": 2.64, "F102": -0.66}, "homo_lumo_gap_eV": {"r²SCAN+rVV10": 10.78, "HSE06-D3(BJ)": 11.86}}, {"state": "the path's start", "is": "a minimum", "energy_eV": -0.36, "lengths_Å": {"Si74–F102": 3.46, "O63–C101": 3.5, "F102–C101": 1.33, "Si74–O63": 1.63}, "bonded_neighbours_Å": {"O63": "Si74 1.63, Si48 1.64", "Si74": "F100 1.58, O77 1.60, O78 1.61, O63 1.63", "F102": "C101 1.33"}, "bader_charges_e": {"O63": -1.61, "Si74": 3.25, "C101": 2.63, "F102": -0.66, "sum over the atoms from the gas": -0.02}, "gap_eV": {"r²SCAN+rVV10": 6.23, "HSE06-D3(BJ)": 7.38}, "dipole_e_Å": -0.64}, {"state": "the saddle", "is": "a saddle", "energy_eV": 2.64, "lengths_Å": {"Si74–F102": 1.72, "O63–C101": 2.59, "F102–C101": 2.5, "Si74–O63": 1.71}, "angles_deg": {"C101–F102–Si74": 109, "O63–Si74–F102": 85, "F102–C101–O63": 54, "Si74–O63–C101": 105}, "stiff_vibrations_per_cm": [1600, 1624], "bonded_neighbours_Å": {"O63": "Si48 1.62, Si74 1.71", "Si74": "F100 1.63, F102 1.72, O77 1.64, O63 1.71, O78 1.74", "F102": "Si74 1.72"}, "bader_charges_e": {"O63": -1.6, "Si74": 3.27, "C101": 2.67, "F102": -0.84, "sum over the atoms from the gas": 0.01}, "gap_eV": {"r²SCAN+rVV10": 1.86, "HSE06-D3(BJ)": 3.15}, "dipole_e_Å": -0.82}, {"state": "the path's end", "is": "a minimum", "energy_eV": -1.5, "lengths_Å": {"Si74–F102": 1.58, "O63–C101": 1.34, "F102–C101": 3.78, "Si74–O63": 3.96}, "bonded_neighbours_Å": {"O63": "C101 1.34, Si48 1.65", "Si74": "F100 1.57, F102 1.58, O78 1.60, O77 1.61", "F102": "Si74 1.58"}, "bader_charges_e": {"O63": -1.4, "Si74": 3.27, "C101": 2.54, "F102": -0.84, "sum over the atoms from the gas": -0.29}, "gap_eV": {"r²SCAN+rVV10": 6.22, "HSE06-D3(BJ)": 7.35}, "dipole_e_Å": -0.77}]}, "structures": {"about": "Positions in Å of the reacting groups and the atoms that hold them, with the vacuum along +z. The minima and saddles are r²SCAN+rVV10's. The slab is periodic in its plane, so two bonded atoms may be printed a cell apart."}, "run_times": ["search for the lowest product with the learned potential PET-MAD and D3(BJ) (105 atoms): 791 s on 16 vCPUs (AMD EPYC).", "search for the step's paths with the learned potential PET-MAD and D3(BJ) (105 atoms): 4,074 s on 16 vCPUs (AMD EPYC).", "starts for a second search with the learned potential PET-MAD and D3(BJ) (105 atoms): 458 s on 8 vCPUs (AMD EPYC).", "searches for saddles and their ends with a learned potential, and not DFT (105 atoms): 87 s on one shared H100.", "first guesses at the step's saddles with the learned potential PET-MAD and D3(BJ) (105 atoms): 449 s on 16 vCPUs (AMD EPYC).", "relaxations with a learned potential, and not DFT (105 atoms): 80 s on one shared H100.", "checks of the proposed structures with the learned potential PET-MAD and D3(BJ) (105 atoms): 50 s on 8 vCPUs (AMD EPYC).", "single points of a molecule or a capped cluster in HSE06-D3(BJ), ωB97M-V, r²SCAN+rVV10, in a triple-zeta basis, in PySCF, 2 runs (5 to 11 atoms): 41 to 58 s each on 8 vCPUs (AMD EPYC, Intel Xeon).", "CCSD(T) of a molecule or a capped cluster in a triple-zeta basis, with MP2 in a quadruple-zeta one, in PySCF, 2 runs (5 to 11 atoms): 42 to 94 s each on 8 vCPUs (AMD EPYC, Intel Xeon).", "single points of a molecule or a capped cluster in HSE06-D3(BJ), ωB97M-V, r²SCAN+rVV10, in a triple-zeta basis, in PySCF, 3 runs (16 atoms): 121 to 144 s each on 16 vCPUs (AMD EPYC).", "CCSD(T) of a molecule or a capped cluster in a triple-zeta basis, with MP2 in a quadruple-zeta one, in PySCF, 3 runs (16 atoms): 2,280 to 2,689 s each on 16 vCPUs (AMD EPYC)."]}